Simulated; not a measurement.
{"formula": "La2GaSbO7", "space_group": "Imma", "property": "electric field gradients and quadrupole couplings", "method": {"name": "r²SCAN", "program": "dft", "known_error": "In our tests on 74 crystals, 83 quadrupole couplings of various elements lay typically 10% from the measured ones, and within 25% four times in five, though small ones can be far off."}, "notes": ["The gradients are for atoms at rest. Vzz is the tensor's principal value of largest size. A coupling is the size of eQVzz/h, for the isotope's tabulated quadrupole moment Q (Stone, IAEA, INDC(NDS)-0833, 2021). A site's number counts its element's sites in the structure's order.", "Spin–orbit coupling is left out, which can move the gradients at and beside Sb. In our tests it moved some heavy elements' by next to nothing, and Bi's in Bi₂Se₃ by over half.", "The remaining notes are on the crystal's structure and ground state.", "The gap in r²SCAN is typically 20 to 30% too narrow, by our tests."], "caution": "Some of these results are doubtful; see the notes after them.", "structure": {"cell": {"a": 7.402, "b": 7.509, "c": 10.539}, "sites": [["La", "4a", 0, 0, 0], ["La", "4c", 0.25, 0.25, 0.25], ["Ga", "4d", 0.25, 0.25, 0.75], ["Sb", "4b", 0, 0, 0.5], ["O", "4e", 0, 0.25, 0.1258], ["O", "4e", 0, 0.25, 0.4267], ["O", "4e", 0, 0.25, 0.8265], ["O", "16j", 0.1969, 0.045, 0.6244]], "relaxed_in": "r²SCAN", "starting_structure": "a guess, made by putting other elements into another crystal's structure, and relaxing or resizing it with learned potentials"}, "values": {"sites": {"La1": {"Vzz_1e21_V_per_m2": -14.4, "asymmetry": 0.28, "isotope": "139La", "quadrupole_coupling_size_MHz": 71.7, "highest_NQR_line_MHz": 15.2}, "La2": {"Vzz_1e21_V_per_m2": -19.5, "asymmetry": 0.21, "isotope": "139La", "quadrupole_coupling_size_MHz": 97.0, "highest_NQR_line_MHz": 20.7}, "Ga": {"Vzz_1e21_V_per_m2": -5.4, "asymmetry": 0.32, "isotope": "69Ga", "quadrupole_coupling_size_MHz": 22.3, "highest_NQR_line_MHz": 11.3}, "Sb": {"Vzz_1e21_V_per_m2": 12.6, "asymmetry": 0.19, "Vzz_axis": "at 87° to its shortest bond (to O)", "isotope": "121Sb", "quadrupole_coupling_size_MHz": 166, "highest_NQR_line_MHz": 49.3}, "O1": {"Vzz_1e21_V_per_m2": 0.188, "asymmetry": 0.99, "isotope": "17O", "quadrupole_coupling_size_MHz": 0.116, "highest_NQR_line_MHz": 0.031}, "O2": {"Vzz_1e21_V_per_m2": 7.77, "asymmetry": 0.77, "isotope": "17O", "quadrupole_coupling_size_MHz": 4.81, "highest_NQR_line_MHz": 1.32}, "O3": {"Vzz_1e21_V_per_m2": 6.05, "asymmetry": 0.77, "isotope": "17O", "quadrupole_coupling_size_MHz": 3.75, "highest_NQR_line_MHz": 1.03}, "O4": {"Vzz_1e21_V_per_m2": 8.25, "asymmetry": 0.55, "isotope": "17O", "quadrupole_coupling_size_MHz": 5.1, "highest_NQR_line_MHz": 1.46}}}, "ground_state": {"method": "r²SCAN", "program": "dft", "energy_above_hull_meV_per_atom": 22, "magnetic_order": "none"}, "notes_on_the_results": {"notes": ["By Löwdin's projections, Sb's p orbital along the axis of Vzz holds 0.58 electrons, and the two across it 0.59 each on average. These counts move charge from anions to cations, so they compare only between sites with like neighbours, and to about 0.03 electron. In our tests an imbalance of under 0.2 electron followed the gradient poorly.", "Where the asymmetry is near 1, Vzz's sign and axis say little."]}, "run_times": {"this_property": ["r²SCAN single point with electric field gradients (22 atoms, 5×5×5 k-mesh): 22 s on 4 vCPUs (AMD EPYC).", "r²SCAN single point (22 atoms, 5×5×5 k-mesh): 31 s on 4 vCPUs (AMD EPYC).", "Together these used 3.5 vCPU-minutes."]}}